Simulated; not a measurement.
{"formula": "Sr2PtAgIn4", "space_group": "Amm2", "property": "electric field gradients and quadrupole couplings", "method": {"name": "r²SCAN", "program": "dft", "known_error": "These runs use's own PAW data, which differ from the ground state's."}, "notes": ["The gradients are for atoms at rest. Vzz is the tensor's principal value of largest size. A coupling is the size of eQVzz/h, for the isotope's tabulated quadrupole moment Q (Stone, IAEA, INDC(NDS)-0833, 2021). A site's number counts its element's sites in the structure's order.", "Spin–orbit coupling is left out, which can move the gradients at and beside Pt and In. In our tests it moved some heavy elements' by next to nothing, and Bi's in Bi₂Se₃ by over half.", "We haven't compared a gradient at Pt with measurement, so the known error doesn't cover it."], "caution": "Some of these results are doubtful; see the notes after them.", "values": {"sites": {"Sr1": {"Vzz_1e21_V_per_m2": 6.13, "asymmetry": 0.9, "isotope": "87Sr", "quadrupole_coupling_size_MHz": 45.2, "highest_NQR_line_MHz": 7.02}, "Sr2": {"Vzz_1e21_V_per_m2": 4.28, "asymmetry": 0.38, "isotope": "87Sr", "quadrupole_coupling_size_MHz": 31.6, "highest_NQR_line_MHz": 5.2}, "Pt": {"Vzz_1e21_V_per_m2": -11.9, "asymmetry": 0.94, "Vzz_axis": "along b"}, "Ag": {"Vzz_1e21_V_per_m2": 3.82, "asymmetry": 0.28}, "In1": {"Vzz_1e21_V_per_m2": 11.3, "asymmetry": 0.14, "isotope": "115In", "quadrupole_coupling_size_MHz": 210, "highest_NQR_line_MHz": 35.0}, "In2": {"Vzz_1e21_V_per_m2": 6.7, "asymmetry": 0.87, "isotope": "115In", "quadrupole_coupling_size_MHz": 125, "highest_NQR_line_MHz": 19.5}}}, "structure": {"cell": {"a": 7.861, "b": 4.597, "c": 11.215}, "sites": [["Sr", "2a", 0, 0, 0], ["Sr", "2b", 0.5, 0, 0.1278], ["Pt", "2a", 0, 0, 0.2797], ["Ag", "2b", 0.5, 0, 0.8444], ["In", "4c", 0.1907, 0, 0.7125], ["In", "4c", 0.2985, 0, 0.415]], "relaxed_in": "r²SCAN", "starting_structure": "a calculated one from the Open Quantum Materials Database"}, "ground_state": {"method": "r²SCAN", "program": "dft", "energy_above_hull_meV_per_atom": 26, "magnetic_order": "none"}, "notes_on_the_results": {"notes": ["By Löwdin's projections in the DFT code, Pt's d orbitals hold 9.11 electrons, and dxy + dx²−y² − (dxz + dyz)/2 − dz² is −0.01, with z along the axis of Vzz. These counts move charge from anions to cations, so they compare only between sites with like neighbours, and to about 0.03 electron. A positive imbalance makes Vzz more positive, but uneven p orbitals, which aren't counted, often outweigh it.", "The gradient at Pt is what is left of large parts that cancel.", "At Sr1, Sr2, Ag, In1 and In2, a coarser mesh of k-points may change the gradient by up to a quarter, or by 0.04 × 10²¹ V/m² where it is small.", "Where the asymmetry is near 1, Vzz's sign and axis say little."]}, "run_times": {"this_property": ["r²SCAN single point with electric field gradients (8 atoms, 2,160 k-points): 2.5 min on 4 vCPUs (Intel Xeon).", "r²SCAN single point with electric field gradients on a coarser k-mesh as a check (8 atoms, 960 k-points): 2.4 min on 4 vCPUs (Intel Xeon).", "r²SCAN single point (8 atoms, 480 k-points): 43 s on 4 vCPUs (AMD EPYC).", "Together these used 23 vCPU-minutes."]}}